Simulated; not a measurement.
{"formula": "CaTiTeO6", "space_group": "P312", "property": "elastic stiffness", "method": {"name": "r²SCAN, from the stresses under strains of about 1% with the atoms relaxed, at 0 K", "program": "dft", "known_error": "In our tests of r²SCAN on semiconductors and insulators without moments, the bulk modulus was typically 6% from the measured one (167 crystals), and the shear modulus 4%, mostly too high (57)."}, "notes": ["The constants are the independent ones, in Voigt's notation, with x along a and y in the plane of a and b.", "The first three moduli are a polycrystal's, as Hill's means of Reuss's and Voigt's bounds, and they give the sound speeds and the Debye temperature. The hydrostatic bulk modulus is a single crystal's, in the limit of zero pressure. The minimum conductivity is Cahill's estimate of what vibrations alone would carry in the same solid fully disordered, at high temperature, and isn't the crystal's.", "An elastically stable crystal can still have unstable vibrations.", "The values leave out spin–orbit coupling.", "The remaining notes are on the crystal's structure and ground state.", "In a wide-gap oxide of Ti, V, Nb, Ta, Mo or W, the gap in r²SCAN is typically 0 to 15% below the measured edge of absorption, by our tests."], "values": {"bulk_modulus_GPa": 111, "shear_modulus_GPa": 53.8, "young_modulus_GPa": 139, "poisson_ratio": 0.29, "elastically_stable": true, "elastic_constants_GPa": {"C11": 254, "C12": 123, "C13": 58.0, "C33": 119, "C44": 45.9, "C15": -15.0}, "density_g_per_cm3": 4.48, "hydrostatic_bulk_modulus_GPa": 99.5, "bulk_modulus_bounds_GPa": [99.5, 123], "shear_modulus_bounds_GPa": [50.3, 57.3], "universal_anisotropy_index": 0.93, "bulk_over_shear_modulus": 2.06, "young_moduli_along_x_y_z_GPa": [176, 176, 101], "linear_compressibilities_along_x_y_z_per_TPa": [1.6, 1.6, 6.85], "longitudinal_sound_speed_km_per_s": 6.39, "transverse_sound_speed_km_per_s": 3.47, "mean_sound_speed_km_per_s": 3.87, "debye_temperature_K": 492, "minimum_lattice_thermal_conductivity_W_per_m_K": 1.4}, "structure": {"cell": {"a": 5.16, "c": 5.007}, "sites": [["Ca", "1a", 0, 0, 0], ["Ti", "1d", "1/3", "2/3", 0.5], ["Te", "1f", "2/3", "1/3", 0.5], ["O", "6l", 0.3758, 0.0061, 0.7131]], "relaxed_in": "r²SCAN", "starting_structure": "a calculated one, made by putting other elements into a structure from the Materials Project or the Crystallography Open Database and relaxing it with the learned potential PET-OMat"}, "ground_state": {"method": "r²SCAN", "program": "dft", "energy_above_hull_meV_per_atom": 0, "magnetic_order": "none"}, "run_times": {"this_property": ["r²SCAN relaxation in a fixed cell for the elastic constants, 4 runs (9 atoms, 6×6×6 k-mesh, 5 steps): 13 to 16 s each on 16 vCPUs (AMD EPYC), summing to 58 s.", "r²SCAN relaxation in a fixed cell for the elastic constants (9 atoms, 6×6×6 k-mesh, 1 step): 14 s on 4 vCPUs (AMD EPYC).", "Together these used 16 vCPU-minutes."]}}